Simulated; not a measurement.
{"formula": "AuInS2", "space_group": "P6_3/mmc", "property": "lattice thermal conductivity", "of": {"temperature_K": 600}, "method": {"name": "the phonons' Boltzmann equation with three-phonon, four-phonon and isotope scattering, and wave-like tunnelling between branches, on forces from r²SCAN", "program": "The DFT code, phono3py 4.13 and FourPhonon 1.3, with our own scripts for the force constants", "known_error": "In our test of r²SCAN near 300 K on 44 crystals that are bonded in three dimensions, it lay typically 13% above single crystals' measured values and 50% above polycrystals', and one in ten was off by a factor of 2."}, "notes": ["The crystal is taken as perfectly ordered, and any mixing of its elements on one kind of site, as in a solid solution, would usually lower the conductivity, and greatly if their masses differ widely.", "The conductivity is a mean over directions, for the perfect lattice as it is at 0 K, whether or not that survives to this temperature.", "The force constants were fitted to the forces in 78 randomly displaced supercells, with Born charges found by perturbation theory with r²SCAN.", "The strongest bonds set the cubic forces' share, which says little of a loosely held atom.", "The carriers' medians are weighted by the heat that each mode carries, and that of the free path needn't be the product of the other two. These medians follow whichever modes still carry the heat, so more scattering can raise them.", "The carriers' speed along a direction is only its part that way, and the figures that name no direction are of the mean.", "Branches are counted from the lowest at each wavevector.", "The phonons' mesh has 1,445 wavevectors, and a listed mode's share of the heat is that of all its equivalent wavevectors together. The modes nearest Γ also stand for the longer waves that the mesh misses, so their shares, and those of the lowest frequencies, depend on the mesh. The four-phonon rates are sampled at random, so the lifetime and share of a mode that is scattered mostly that way can be far off.", "Tunnelling between branches is in the conductivity, and is left out of the shares of the heat and of the medians.", "Wavevectors q are in the reciprocal axes of the conventional cell.", "The values leave out spin–orbit coupling.", "The remaining notes are on the crystal's structure and ground state.", "The gap in r²SCAN is typically 20 to 30% too narrow, by our tests."], "caution": "Some of these results are doubtful; see the notes after them.", "structure": {"cell": {"a": 3.882, "c": 14.609}, "sites": [["Au", "2c", "1/3", "2/3", 0.25], ["In", "2a", 0, 0, 0], ["S", "4f", "1/3", "2/3", 0.0937]], "relaxed_in": "r²SCAN", "starting_structure": "a calculated one, made by putting other elements into a structure from the Materials Project or the Crystallography Open Database and relaxing it with the learned potential PET-OMat"}, "values": {"conductivity_W_per_m_K": 3.7, "conductivity_by_axis_W_per_m_K": {"a": 2.6, "b": 2.6, "c": 5.9}, "isotopically_pure_conductivity_W_per_m_K": 3.7, "conductivity_in_100_nm_grains_W_per_m_K": 2.6, "conductivity_by_axis_within_one_100_nm_grain_W_per_m_K": {"a": 1.8, "b": 1.8, "c": 4.2}, "frequency_below_which_heat_is_carried_in_100_nm_grains_cm-1": {"50%": 55, "90%": 134}, "percent_of_heat_by_the_lowest_three_branches_in_100_nm_grains": 29, "lattice_thermal_diffusivity_mm2_per_s": 2.2, "isochoric_heat_capacity_MJ_per_m3_K": 1.7, "heat_carriers": {"median_free_path_nm": 29, "median_speed_km_per_s": 2.1, "median_lifetime_ps": 14, "percent_of_heat_capacity_that_carries_half_the_heat": 1.6}, "heat_carriers_along_the_best_direction": {"median_speed_km_per_s": 2.2, "median_lifetime_ps": 13, "percent_of_heat_capacity_that_carries_half_the_heat": 1.0}, "heat_carriers_along_the_worst_direction": {"median_speed_km_per_s": 1.4, "median_lifetime_ps": 18, "percent_of_heat_capacity_that_carries_half_the_heat": 0.73}, "frequency_below_which_heat_is_carried_cm-1": {"50%": 40, "90%": 106}, "percent_of_heat_by_frequency_cm-1": {"0 to 20": 18, "20 to 40": 32, "40 to 60": 21, "60 to 80": 10, "80 to 100": 6, "100 to 120": 6, "120 to 140": 1, "140 to 160": 1, "160 to 180": 0, "180 to 200": 0, "over 200": 5}, "percent_of_heat_by_branch": {"1": 15, "2": 15, "3": 9, "4": 11, "5": 14, "6": 8, "7 to 24": 29}, "modes_that_carry_the_most_heat": [{"branch": 2, "at": "q = (1/17, 0, 1/5)", "equivalent_wavevectors": 12, "frequency_cm-1": 17, "speed_km_per_s": 2.2, "lifetime_ps": 84, "percent_of_heat": 3.3}, {"branch": 3, "at": "q = (1/17, 0, 0)", "equivalent_wavevectors": 6, "frequency_cm-1": 19, "speed_km_per_s": 2.9, "lifetime_ps": 69, "percent_of_heat": 2.9}, {"branch": 5, "at": "q = (0, 0, 1/5)", "equivalent_wavevectors": 2, "frequency_cm-1": 28, "speed_km_per_s": 6.1, "lifetime_ps": 52, "percent_of_heat": 2.5}, {"branch": 1, "at": "q = (1/17, 0, 1/5)", "equivalent_wavevectors": 12, "frequency_cm-1": 11, "speed_km_per_s": 1.6, "lifetime_ps": 110, "percent_of_heat": 2.3}, {"branch": 2, "at": "q = (2/17, 0, 1/5)", "equivalent_wavevectors": 12, "frequency_cm-1": 24, "speed_km_per_s": 2.7, "lifetime_ps": 43, "percent_of_heat": 2.0}, {"branch": 6, "at": "q = (1/17, 0, 2/5)", "equivalent_wavevectors": 12, "frequency_cm-1": 55, "speed_km_per_s": 4.8, "lifetime_ps": 14, "percent_of_heat": 1.9}, {"branch": 5, "at": "q = (1/17, 0, 1/5)", "equivalent_wavevectors": 12, "frequency_cm-1": 31, "speed_km_per_s": 3.0, "lifetime_ps": 25, "percent_of_heat": 1.8}, {"branch": 2, "at": "q = (1/17, 0, 0)", "equivalent_wavevectors": 6, "frequency_cm-1": 10, "speed_km_per_s": 1.6, "lifetime_ps": 140, "percent_of_heat": 1.8}], "heat_capacity_weighted_anharmonic_linewidth_percent_of_frequency": 3.9, "cubic_forces_at_classical_thermal_displacements_percent_of_harmonic": 28, "four_phonon_percent_of_heat_carrying_phonons_scattering": 19, "tunnelling_percent_of_conductivity": 4}, "ground_state": {"method": "r²SCAN", "program": "dft", "energy_above_hull_meV_per_atom": 0, "magnetic_order": "none"}, "notes_on_the_results": {"notes": ["The conductivity would be 25% higher without four-phonon scattering, and unchanged in the relaxation-time approximation.", "Our own correction for the longest sound waves, which phono3py's mesh samples poorly, gives 8% of the conductivity.", "The grains' walls are taken to scatter every phonon. The conductivity in grains includes 0.15 W/(m K) of tunnelling, which was calculated again with the walls' scattering added to the modes' widths. The values by axis within one grain include tunnelling.", "Tunnelling isn't calculated again for the mean values without four-phonon scattering and with one isotope of each element, but is held at 0.15 W/(m K).", "By the fitted force constants, the lowest optical mode at Γ is 19 cm⁻¹, moving the atoms mostly perpendicular to c, with 68% of its kinetic energy on In and 32% on S; and the lowest mode of the waves that double the cell, at A, is 12 cm⁻¹, moving the atoms mostly perpendicular to c, with 41% of its kinetic energy on In, 37% on Au and 21% on S. Under 40 cm⁻¹ the fit can be off by tens of cm⁻¹, and can hide a weak instability. A mode can be low because its atoms are heavy, so these shares needn't show which atom is held most loosely.", "In its harmonic spectrum, by frozen waves, a mode at Γ or on the zone's boundary is too soft, beside the calculation's noise, to be sure of its frequency or that it's real."]}, "run_times": {"this_property": ["Drawing of randomly displaced supercells: 1 s on 4 vCPUs (AMD EPYC).", "r²SCAN single point, 58 runs: from 10 s (24 atoms, 32 k-points) to 35 s (40 atoms, 24 k-points) on 16 vCPUs, summing to 18 min.", "r²SCAN single point, 24 runs: from 14 s (24 atoms, 18 k-points) to 43 s (24 atoms, 20 k-points) on 4 vCPUs (Intel Xeon), summing to 11 min.", "r²SCAN DFPT permittivity and Born charges with their ground state (8 atoms, 192 k-points, further k-points of its own for the field's response): 18 s on 16 vCPUs (Intel Xeon).", "phono3py and FourPhonon, phonon Boltzmann transport with three-phonon scattering and randomly sampled four-phonon processes, after a fit of force constants to given forces (8 atoms, 1,445 three-phonon q-points): 3.9 min on 16 vCPUs (Intel Xeon).", "Together these used 6.6 vCPU-hours."]}}